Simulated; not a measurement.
{"formula": "Cs2CaPaSe4", "space_group": "P2/m", "property": "Bader charges", "method": {"name": "r²SCAN+rVV10, with Bader's analysis of the density", "program": "our DFT code", "known_error": "In our tests on over 100 crystals, our DFT code's and VASP's mean charges of an element differed by 0.01 e in the median, and by about 0.3 e at most, in perchlorates, where our DFT code's match a calculation with all the electrons."}, "notes": ["Sites are numbered by element in the order of the structure's list, and are given only where an element's atoms differ by 0.05 e or more.", "A Bader charge is not an oxidation state: in a salt it's usually smaller, and in an alloy it also counts how the atoms share the space.", "Our own script averages the atoms' charges, and gives any maximum of the density on a bond between two like atoms of a non-metal or metalloid to those atoms.", "The values leave out spin–orbit coupling.", "The remaining notes are on the crystal's structure and ground state.", "Few compounds of Pa have been made, so a missing competing phase is likelier than usual.", "A partly filled 5f shell has several states in r²SCAN, and a calculation can end in one that is up to 0.1 eV per atom above the lowest, with another gap and another ranking of the magnetic orders.", "r²SCAN puts the filled 5f levels of protactinium too high and the empty ones too low, so the real gap may be much wider than r²SCAN's.", "With spin–orbit coupling a gap in r²SCAN+rVV10 is usually too narrow, so it needn't be nearer the real one than the gap without.", "r²SCAN+rVV10 can choose the wrong magnetic order, or give one to a crystal that really has none."], "caution": "The crystal's structure or ground state is in some doubt; see the notes after the results.", "values": {"mean_charges_e": {"Cs": 0.77, "Ca": 1.51, "Pa": 2.12, "Se": -1.29}, "charges_of_unlike_sites_e": {"Se1": -1.32, "Se2": -1.27}, "mean_basin_volumes_Å3": {"Cs": 37.9, "Ca": 14.2, "Pa": 21.9, "Se": 38.8}}, "structure": {"cell": {"a": 7.418, "b": 4.339, "c": 8.666, "beta": 106.77}, "sites": [["Cs", "1a", 0, 0, 0], ["Cs", "1e", 0.5, 0.5, 0], ["Ca", "1f", 0, 0.5, 0.5], ["Pa", "1g", 0.5, 0, 0.5], ["Se", "2m", 0.2424, 0, 0.6873], ["Se", "2n", 0.2796, 0.5, 0.3115]], "relaxed_in": "r²SCAN+rVV10", "starting_structure": "a calculated one from the Alexandria database"}, "ground_state": {"method": "r²SCAN+rVV10", "program": "our DFT code", "energy_above_hull_meV_per_atom": 0, "magnetic_order": "antiferromagnetic"}, "notes_on_the_results": {"notes": ["The remaining notes are on the crystal's structure and ground state.", "The ground state's moments on protactinium are the spins alone, without the orbital moments that spin–orbit coupling brings. The real moments on protactinium, and their order, may be quite different, or they may vanish."]}, "run_times": {"this_property": ["Our DFT code, r²SCAN+rVV10 single point with Bader charges (16 atoms, 75 k-points, spin-polarised): 2.6 min on 16 vCPUs (Intel Xeon)."]}}